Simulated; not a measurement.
{"formula": "C10H8CoN2S2", "space_group": "C2/c", "property": "band gap and magnetic moments under pressure", "method": {"name": "r²SCAN+rVV10, from cells of slightly less and more volume with the shape and atoms relaxed, at 0 K", "program": "dft", "known_error": "In our tests of r²SCAN on nine mostly stiff crystals without moments, the gap's dE/d ln V was on average 1.0 eV from the measured one and its dE/dP 7 meV per GPa, though a soft crystal's error per GPa can be many times that, and those tests say nothing of a magnet's slopes."}, "notes": ["Its molecules, chains or layers are only weakly bound to one another, so the modulus, and any slope per GPa, is rough.", "The remaining notes are on the crystal's structure and ground state.", "Without a U, the gap in r²SCAN+rVV10 of a compound with moments on an open d shell can be several times too narrow.", "r²SCAN+rVV10 can choose the wrong magnetic order, or give one to a crystal that really has none."], "caution": "Some of these results are doubtful; see the notes after them.", "structure": {"cell": {"a": 10.443, "b": 10.743, "c": 9.808, "beta": 99.33}, "sites": [["N", "8f", 0.1449, -0.0103, 0.3195], ["H", "8f", 0.0927, 0.4703, 0.4362], ["H", "8f", 0.078, 0.1116, 0.1603], ["H", "8f", 0.2472, 0.2365, 0.7812], ["H", "8f", 0.228, 0.1149, 0.9884], ["Co", "4e", 0, 0.872, 0.25], ["C", "8f", 0.1499, 0.3406, 0.6048], ["C", "8f", 0.1629, 0.4484, 0.527], ["C", "8f", 0.1539, 0.0954, 0.2479], ["C", "8f", 0.2476, 0.3196, 0.7188], ["C", "8f", 0.2361, -0.0295, 0.4314], ["S", "8f", -0.0193, 0.2408, 0.9388]], "relaxed_in": "r²SCAN+rVV10", "starting_structure": "a measured one from the Crystallography Open Database"}, "values": {"gap_slope_with_pressure_meV_per_GPa": -63.8, "gap_slope_with_log_volume_eV": 0.68, "least_direct_gap_slope_with_log_volume_eV": 0.44, "log_moment_slope_with_log_volume": 0.02, "hydrostatic_bulk_modulus_GPa": 10.6}, "ground_state": {"method": "r²SCAN+rVV10", "program": "dft", "energy_above_hull_meV_per_atom": 228, "band_gap_eV": 1.6, "magnetic_order": "antiferromagnetic"}, "notes_on_the_results": {"notes": ["With 2% less and more volume (steps of 0.02 in ln V), and the shape and atoms relaxed, in the same magnetic order, the pressure changes by +0.24 and −0.19 GPa, which is a bulk modulus of 10.6 GPa. Each 1% of volume changes a by 0.22%, b by 0.00% and c by 0.87%, and the angles too.", "The r²SCAN+rVV10 gap changes by −16 meV when squeezed and by +11 meV when stretched, so dE/d ln V is 0.68 eV and dE/dP is −63.8 meV per GPa.", "The least direct gap changes by −10 meV when squeezed and by +8 meV when stretched, so its dE/d ln V is 0.44 eV and its dE/dP is −41.1 meV per GPa.", "The integral of the spin density's size, which is 0.13 μB per atom, changes by −0.04% when squeezed and by +0.04% when stretched, so d ln m/d ln V is 0.02.", "A slope of under 1 eV in the volume is within the method's error, so even its sign is unsure.", "The remaining notes are on the crystal's structure and ground state.", "The crystal's relaxation moved far from the starting structure.", "Its volume ends 10% smaller and its cell's c ends 15% shorter than in the measured structure from which it began. The calculation leaves out thermal and zero-point expansion."]}, "run_times": {"this_property": ["r²SCAN+rVV10 relaxation in a fixed cell, 7 runs (92 atoms, 36 k-points, spin-polarised): from 95 s (3 steps) to 3.0 min (7 steps) on 16 vCPUs (AMD EPYC), summing to 17 min.", "r²SCAN+rVV10 single point with band energies, 3 runs (92 atoms, 36 k-points, spin-polarised): from 2.1 min (bands at 67 k-points) to 2.7 min (bands at 68 k-points) on 16 vCPUs (AMD EPYC), summing to 7.2 min.", "Together these used 6.3 vCPU-hours."]}}